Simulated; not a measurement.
{"formula": "HfV2O6", "space_group": "Cm", "property": "effective masses", "method": {"name": "r²SCAN+U without spin–orbit coupling or phonons, as the bare bands' conductivity masses, averaged over each edge's carriers at 300 K", "program": "The DFT code and BoltzTraP2 26.3.1"}, "notes": ["A carrier's mass is the harmonic mean over directions.", "The distance to the next band is the least at one k-point, among the states within 0.1 eV of the edge.", "The masses are averaged over magnetic domains.", "The moments are held in their order, which a real crystal may have lost at 300 K. Another order, even of nearly the same energy, can halve or double a heavy mass.", "Values are capped at 50 mₑ. A heavier mass is only rough, and the interpolation's noise can make it far too light.", "These masses can depend strongly on the U, and with the same U two codes differed by a quarter in one of our tests. Real carriers in such a crystal may hop as small polarons, which are left out.", "The remaining notes are on the crystal's structure and ground state.", "r²SCAN+U can choose the wrong magnetic order, or give one to a crystal that really has none.", "A U can give moments to a compound with one d electron that really has none, as it does the metal SrVO₃, and VO₂, whose ions really pair."], "caution": "Some of these results are doubtful; see the notes after them.", "structure": {"cell": {"a": 9.669, "b": 3.629, "c": 6.523, "beta": 118.2}, "sites": [["Hf", "2a", 0, 0, 0], ["V", "2a", 0.163, 0, 0.608], ["V", "2a", 0.7994, 0, 0.3558], ["O", "2a", 0.0107, 0, 0.6846], ["O", "2a", 0.2335, 0, 0.3482], ["O", "2a", 0.3464, 0, 0.8814], ["O", "2a", 0.6282, 0, 0.0634], ["O", "2a", 0.7077, 0, 0.5732], ["O", "2a", 0.9496, 0, 0.2752]], "relaxed_in": "r²SCAN+U (U = 1 eV on V)", "starting_structure": "a calculated one from the Alexandria database"}, "values": {"electron_mass_mₑ": 4.4, "electron_masses_by_direction_mₑ": {"at 5° from c": 3.0, "along b": 4.6, "at 5° from the normal to the bc plane": 7.6}, "electron_density_of_states_mass_mₑ": 7.5, "effective_density_of_conduction_states_at_300_K_per_cm3": 5.1e+20, "distance_to_the_next_conduction_band_of_its_spin_eV": 0.17, "hole_mass_mₑ": 20, "hole_masses_by_direction_mₑ": {"at 16° from [101]": 13, "along b": 18, "at 9° from [10−1]": "over 50"}, "hole_density_of_states_mass_mₑ": 18, "effective_density_of_valence_states_at_300_K_per_cm3": 1.9e+21, "distance_to_the_next_valence_band_of_its_spin_eV": 0.34}, "ground_state": {"method": "r²SCAN+U", "program": "dft", "energy_above_hull_meV_per_atom": 70, "magnetic_order": "antiferromagnetic"}, "notes_on_the_results": {"notes": ["Holes: 13.2 mₑ at 16° from [101], 17.6 along b and 71 at 9° from [10−1], with a harmonic mean of 20.5. Their density-of-states mass, with all bands and valleys, is 18.1 mₑ. At the edge's own wavevector, the next band of its spin lies 0.51 eV lower. Among the states within 0.1 eV of the edge, that vertical distance falls to about 0.34 eV.", "The gap of these bands, 1.22 eV, is well under HSE06's, 2.77, but HSE06 can overstate the gaps of such compounds, so either may be the nearer.", "The magnetic cell is twice as large as the crystal's primitive cell. That folds the bands, so the next band can be the same one, brought from another wavevector.", "The remaining notes are on the crystal's structure and ground state.", "Another structure of this formula, one from Alexandria in space group C2/m, lies 13 meV per atom below the crystal."], "on_the_method": {"known_error": "We have no test on magnets or on bands as narrow as its electrons' and holes', whose masses depend strongly on the functional and the U, and whose real carriers often hop as small polarons."}}, "run_times": {"this_property": ["r²SCAN+U single point with band energies, 5 runs (18 atoms, 200 k-points, spin-polarised): from 29 s (bands at 1 k-point) to 93 s (bands at 289 k-points) on 16 vCPUs (AMD EPYC), summing to 5.9 min.", "BoltzTraP2, band interpolation and Boltzmann transport (18 atoms, 10 bands, 390 irreducible k-points): 6 s on 4 vCPUs (AMD EPYC).", "Together these used 95 vCPU-minutes."]}}